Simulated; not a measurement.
{"formula": "Cu2ZrS3", "space_group": "C2/m", "property": "effective masses", "method": {"name": "r²SCAN without spin–orbit coupling or phonons, as the bare bands' conductivity masses, averaged over each edge's carriers at 300 K", "program": "The DFT code and BoltzTraP2 26.3.1"}, "notes": ["A carrier's mass is the harmonic mean over directions.", "The distance to the next band is the least at one k-point, among the states within 0.1 eV of the edge.", "Coordinates of k are in the reciprocal axes of the conventional cell.", "The remaining notes are on the crystal's structure and ground state.", "r²SCAN puts Cu's and Ag's filled d levels too high, so such a compound's gap is typically 0.6 to 1.1 eV too narrow, and can close."], "caution": "Some of these results are doubtful; see the notes after them.", "structure": {"cell": {"a": 18.427, "b": 3.754, "c": 6.569, "beta": 95.94}, "sites": [["Cu", "4i", 0.043, 0, 0.1742], ["Cu", "4i", 0.2959, 0, 0.5403], ["Zr", "4i", 0.3507, 0, 0.9608], ["S", "4i", 0.0841, 0, 0.8429], ["S", "4i", 0.2429, 0, 0.2193], ["S", "4i", 0.4158, 0, 0.6529]], "relaxed_in": "r²SCAN", "starting_structure": "a calculated one from the Alexandria database"}, "values": {"electron_mass_mₑ": 0.83, "electron_masses_by_direction_mₑ": {"along b": 0.44, "at 7° from [101]": 1.0, "at 21° from c": 2.7}, "electron_density_of_states_mass_mₑ": 1.0, "effective_density_of_conduction_states_at_300_K_per_cm3": 2.7e+19, "conduction_bottom_at": "zone-boundary point k = (0, 0, 0.5)", "distance_to_the_next_conduction_band_eV": 0.63, "hole_mass_mₑ": 1.5, "hole_masses_by_direction_mₑ": {"along b": 0.71, "at 18° from [101]": 2.1, "at 32° from c": 12}, "hole_density_of_states_mass_mₑ": 3.4, "effective_density_of_valence_states_at_300_K_per_cm3": 1.6e+20, "valence_top_at": "zone-boundary point k = (1, 0, 0)", "distance_to_the_next_valence_band_eV": 0.01}, "ground_state": {"method": "r²SCAN", "program": "dft", "energy_above_hull_meV_per_atom": 0, "magnetic_order": "none"}, "notes_on_the_results": {"notes": ["HSE06 puts the valence top near k = (0, 0.11, 0), so the holes' masses may differ from these.", "The gap of these bands, 0.70 eV, is well under HSE06's with spin–orbit coupling, 1.39, so their edges may be other states than the real ones, or have other shapes."], "on_the_method": {"known_error": "These bands' gap is far from HSE06's, which our tests don't cover, and a light band's mass can then be off by a factor of two or more."}}, "run_times": {"this_property": ["r²SCAN single point with band energies, 5 runs (12 atoms, 135 k-points): from 8 s (bands at 82 k-points) to 19 s (bands at 320 k-points) on 16 vCPUs (AMD EPYC), summing to 73 s.", "BoltzTraP2, band interpolation and Boltzmann transport (12 atoms, 7 bands, 571 irreducible k-points): 8 s on 4 vCPUs (Intel Xeon).", "Together these used 20 vCPU-minutes."]}}